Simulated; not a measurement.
{"formula": "Mg4PdCu2", "space_group": "R-3m", "property": "Bader charges", "method": {"name": "r²SCAN, with Bader's analysis of the density", "program": "our DFT code", "known_error": "In our tests on over 100 crystals, our DFT code's and VASP's mean charges of an element differed by 0.01 e in the median, and by about 0.3 e at most, in perchlorates, where our DFT code's match a calculation with all the electrons."}, "notes": ["Sites are numbered by element in the order of the structure's list, and are given only where an element's atoms differ by 0.05 e or more.", "A Bader charge is not an oxidation state: in a salt it's usually smaller, and in an alloy it also counts how the atoms share the space.", "Our own script averages the atoms' charges, and gives any maximum of the density on a bond between two like atoms of a non-metal or metalloid to those atoms.", "Electrons between the atoms, as in an electride, count as an atom's unless the density has a maximum there."], "values": {"mean_charges_e": {"Mg": 1.5, "Pd": -2.04, "Cu": -1.97}, "charges_of_unlike_sites_e": {"Mg1": 1.45, "Mg2": 1.54}, "mean_basin_volumes_Å3": {"Mg": 7.0, "Pd": 28.8, "Cu": 31.9}}, "structure": {"cell": {"a": 4.423, "c": 21.338}, "sites": [["Mg", "6c", 0, 0, 0.1283], ["Mg", "6c", 0, 0, 0.3796], ["Pd", "3a", 0, 0, 0], ["Cu", "6c", 0, 0, 0.2559]], "relaxed_in": "r²SCAN", "starting_structure": "a calculated one from the Alexandria database"}, "ground_state": {"method": "r²SCAN", "program": "our DFT code", "energy_above_hull_meV_per_atom": 75, "magnetic_order": "none"}, "run_times": {"this_property": ["Our DFT code, r²SCAN single point with Bader charges (7 atoms, 864 k-points): 19 s on 4 vCPUs (AMD EPYC)."]}}